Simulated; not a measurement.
{"formula": "AgC4O2Br2", "space_group": "P2_1/c", "property": "electric field gradients and quadrupole couplings", "method": {"name": "r²SCAN+rVV10", "program": "dft", "known_error": "In our tests on 74 crystals, 83 quadrupole couplings of various elements lay typically 10% from the measured ones, and within 25% four times in five, though small ones can be far off."}, "notes": ["The gradients are for atoms at rest. Vzz is the tensor's principal value of largest size. A coupling is the size of eQVzz/h, for the isotope's tabulated quadrupole moment Q (Stone, IAEA, INDC(NDS)-0833, 2021). A site's number counts its element's sites in the structure's order.", "The remaining notes are on the crystal's structure and ground state.", "r²SCAN+rVV10 puts Cu's and Ag's filled d levels too high, so such a compound's gap is typically 0.8 to 1.5 eV too narrow, and can close."], "caution": "Some of these results are doubtful; see the notes after them.", "values": {"sites": {"Ag": {"Vzz_1e21_V_per_m2": -12.4, "asymmetry": 0.59}, "C1": {"Vzz_1e21_V_per_m2": 3.34, "asymmetry": 0.22}, "C2": {"Vzz_1e21_V_per_m2": 2.44, "asymmetry": 0.98}, "C3": {"Vzz_1e21_V_per_m2": 1.56, "asymmetry": 0.04}, "C4": {"Vzz_1e21_V_per_m2": -2.34, "asymmetry": 0.9}, "O1": {"Vzz_1e21_V_per_m2": 10.4, "asymmetry": 0.98, "isotope": "17O", "quadrupole_coupling_size_MHz": 6.41, "highest_NQR_line_MHz": 1.7}, "O2": {"Vzz_1e21_V_per_m2": -11.2, "asymmetry": 0.66, "isotope": "17O", "quadrupole_coupling_size_MHz": 6.96, "highest_NQR_line_MHz": 1.95}, "Br1": {"Vzz_1e21_V_per_m2": 76.8, "asymmetry": 0.18, "Vzz_axis": "towards a neighbouring C", "isotope": "79Br", "quadrupole_coupling_size_MHz": 573, "highest_NQR_line_MHz": 288}, "Br2": {"Vzz_1e21_V_per_m2": 79.6, "asymmetry": 0.12, "Vzz_axis": "towards a neighbouring C", "isotope": "79Br", "quadrupole_coupling_size_MHz": 594, "highest_NQR_line_MHz": 298}}}, "structure": {"cell": {"a": 9.758, "b": 5.659, "c": 12.52, "beta": 122.03}, "sites": [["Ag", "4e", 0.0778, 0.216, 0.5061], ["C", "4e", 0.2442, 0.7344, -0.0001], ["C", "4e", 0.3408, 0.0314, 0.905], ["C", "4e", 0.378, 0.6322, 0.4998], ["C", "4e", 0.4606, 0.1656, 0.9055], ["O", "4e", 0.1545, 0.6451, 0.5239], ["O", "4e", 0.234, 0.5186, 0.9763], ["Br", "4e", 0.1234, 0.0562, 0.7711], ["Br", "4e", 0.4049, 0.1066, 0.2792]], "relaxed_in": "r²SCAN+rVV10", "starting_structure": "a calculated one from the Materials Cloud three-dimensional crystals database, as copied in the data set Massive Atomic Diversity"}, "ground_state": {"method": "r²SCAN+rVV10", "program": "dft", "energy_above_hull_meV_per_atom": 336, "magnetic_order": "none"}, "notes_on_the_results": {"notes": ["By Löwdin's projections, Br1's p orbital along the axis of Vzz holds 1.17 electrons, and the two across it 1.92 each on average; Br2's p orbital along the axis of Vzz holds 1.16 electrons, and the two across it 1.93 each on average. These counts move charge from anions to cations, so they compare only between sites with like neighbours, and to about 0.03 electron. In our tests such counts followed large changes of a gradient, but not always those of about 10%.", "Where the asymmetry is near 1, Vzz's sign and axis say little."]}, "run_times": {"this_property": ["r²SCAN+rVV10 single point with electric field gradients (36 atoms, 72 k-points): 18 s on 16 vCPUs (AMD EPYC).", "r²SCAN+rVV10 single point (36 atoms, 72 k-points): 26 s on 16 vCPUs (AMD EPYC).", "Together these used 12 vCPU-minutes."]}}